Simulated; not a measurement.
{"formula": "C12H16CuN4O4", "space_group": "P2_1/c", "property": "Bader charges", "method": {"name": "r²SCAN+rVV10, with Bader's analysis of the density", "program": "our DFT code", "known_error": "In our tests on over 100 crystals, our DFT code's and VASP's mean charges of an element differed by 0.01 e in the median, and by about 0.3 e at most, in perchlorates, where our DFT code's match a calculation with all the electrons."}, "notes": ["Sites are numbered by element in the order of the structure's list, and are given only where an element's atoms differ by 0.05 e or more.", "A Bader charge is not an oxidation state: in a salt it's usually smaller, and in an alloy it also counts how the atoms share the space.", "Our own script averages the atoms' charges, and gives any maximum of the density on a bond between two like atoms of a non-metal or metalloid to those atoms.", "The remaining notes are on the crystal's structure and ground state.", "r²SCAN binds monovalent Cu in oxides too weakly against divalent Cu and the metal, by about 0.1 eV for each Cu atom in our test against measurement. So it makes Cu₂O unstable against CuO and Cu, though the real one is stable.", "Without a U, the gap in r²SCAN+rVV10 of a compound with moments on an open d shell can be several times too narrow.", "r²SCAN+rVV10 can choose the wrong magnetic order, or give one to a crystal that really has none."], "caution": "The crystal's structure or ground state is in some doubt; see the notes after the results.", "values": {"mean_charges_e": {"N": -1.32, "H": 0.08, "Cu": 1.23, "C": 0.64, "O": -1.24}, "charges_of_unlike_sites_e": {"N1": -1.29, "N2": -1.35, "H1": 0.1, "H2": 0.05, "H3": 0.17, "H4": 0.01, "H5": 0.05, "H6": 0.13, "H7": 0.07, "H8": 0.05, "C1": 0.43, "C2": 0.33, "C3": 1.06, "C4": -0.04, "C5": 0.36, "C6": 1.72}, "mean_basin_volumes_Å3": {"N": 12.2, "H": 6.3, "Cu": 9.7, "C": 9.1, "O": 15.7}}, "structure": {"cell": {"a": 5.589, "b": 8.545, "c": 14.702, "beta": 104.73}, "sites": [["N", "4e", 0.1214, 0.0274, 0.1382], ["N", "4e", 0.3163, 0.5167, 0.7856], ["H", "4e", 0.0385, 0.7465, 0.3398], ["H", "4e", 0.1563, 0.0846, 0.5448], ["H", "4e", 0.2128, 0.1924, 0.3474], ["H", "4e", 0.1859, 0.0059, 0.6588], ["H", "4e", 0.2899, 0.6031, 0.0734], ["H", "4e", 0.3368, 0.6805, 0.6779], ["H", "4e", 0.3808, 0.5956, 0.9238], ["H", "4e", 0.4973, 0.7147, 0.8475], ["Cu", "2a", 0, 0, 0], ["C", "4e", 0.0765, 0.1501, 0.1919], ["C", "4e", 0.1984, 0.1249, 0.284], ["C", "4e", 0.2666, 0.5711, 0.6969], ["C", "4e", 0.2737, 0.0143, 0.6006], ["C", "4e", 0.4764, 0.5936, 0.8676], ["C", "4e", 0.4914, 0.5902, 0.5078], ["O", "4e", 0.2778, 0.6456, 0.5035], ["O", "4e", 0.3159, 0.1689, 0.9772]], "relaxed_in": "r²SCAN+rVV10", "starting_structure": "a measured one from the Crystallography Open Database"}, "ground_state": {"method": "r²SCAN+rVV10", "program": "our DFT code", "energy_above_hull_meV_per_atom": 186, "magnetic_order": "ferromagnetic", "kind_of_order_is_decided_in_this_method": false}, "notes_on_the_results": {"notes": ["The basins leave out 2% of the cell, where the density is under 0.001 electrons per bohr³.", "The remaining notes are on the crystal's structure and ground state.", "Its volume ends 5% smaller than in the measured structure from which it began. The calculation leaves out thermal and zero-point expansion.", "The magnetic order is undecided, since the lowest states are too close to rank with confidence."]}, "run_times": {"this_property": ["Our DFT code, r²SCAN+rVV10 single point with Bader charges (74 atoms, 80 k-points, spin-polarised): 1.9 min on 16 vCPUs (AMD EPYC)."]}}